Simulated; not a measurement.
{"formula": "Sr2RhPd4Sb3", "space_group": "P-4m2", "property": "plasma frequency and Fermi velocity", "method": {"name": "r²SCAN", "program": "The DFT code and BoltzTraP2 26.3.1", "known_error": "In our tests on 28 metals, its plasma frequencies missed the measured ones by 13% in the median and were mostly too high, most of all in the magnets Fe and FeSn, at 1.7 and 2.6 times the measured."}, "notes": ["BoltzTraP2 interpolated the bands from 243 irreducible k-points. The sums over the Fermi surface are at 300 K, without spin–orbit coupling. The plasma frequency is Drude's, unscreened. All electrons are taken to have one mean free path λ, which isn't calculated. Correlations that make electrons heavier are left out."], "values": {"plasma_frequency_eV": 3.71, "rms_fermi_velocity_1e5_m_per_s": 4.13, "resistivity_times_mean_free_path_1e-16_ohm_m2": 15.3, "lowest_plasma_frequency_eV": 2.12, "highest_plasma_frequency_eV": 4.29, "resistivity_times_mean_free_path_along_best_axis_1e-16_ohm_m2": 11.8, "resistivity_times_mean_free_path_along_worst_axis_1e-16_ohm_m2": 37.7}, "structure": {"cell": {"a": 4.436, "c": 11.192}, "sites": [["Sr", "2g", 0, 0.5, 0.2411], ["Rh", "1a", 0, 0, 0], ["Pd", "1c", 0.5, 0.5, 0.5], ["Pd", "1d", 0, 0, 0.5], ["Pd", "2g", 0, 0.5, 0.8643], ["Sb", "1b", 0.5, 0.5, 0], ["Sb", "2g", 0, 0.5, 0.6317]], "relaxed_in": "r²SCAN", "starting_structure": "a calculated one from the Alexandria database"}, "ground_state": {"method": "r²SCAN", "program": "dft", "energy_above_hull_meV_per_atom": 113, "magnetic_order": "none"}, "notes_on_the_results": {"notes": ["The plasma frequency is 4.29 eV in the ab plane and 2.12 along c, with a root mean square of 3.71. On their own k-mesh, these sums have 0.68 states per eV and atom at the Fermi level.", "The resistivity times λ is 11.8 × 10⁻¹⁶ Ω m² in the ab plane and 37.7 along c, with a harmonic mean of 15.3."]}, "run_times": {"this_property": ["r²SCAN single point with band energies (10 atoms, 196 k-points, bands at 50 k-points): 30 s on 4 vCPUs (AMD EPYC).", "r²SCAN single point with band energies, 4 runs (10 atoms, 196 k-points): from 10 s (bands at 105 k-points) to 37 s (bands at 320 k-points) on 16 vCPUs (AMD EPYC), summing to 1.7 min.", "BoltzTraP2, band interpolation and Boltzmann transport, 3 runs (10 atoms, 7 bands): from 3 s (50 irreducible k-points) to 4 s (243 irreducible k-points) on 4 vCPUs (AMD EPYC), summing to 11 s.", "Together these used 30 vCPU-minutes."]}}